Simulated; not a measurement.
{"formula": "TiSn2O4", "space_group": "P4_2/mbc", "property": "point defect", "of": {"defect": "N on O's site", "site": ["O", "8h", 0.0979, 0.6191, 0]}, "method": {"name": "r²SCAN supercell at one k-point, searched from several starting structures in PBEsol, relaxed in VASP, given its energies by single points in our DFT code, corrected for its size, and set against HSE06's band edges", "program": "VASP 6.6.1 for the supercells' structures, with our DFT code for their energies, our DFT code for the band edges and the permittivity, and pydefect 0.10.1 for the correction", "known_error": "Twenty-four acceptors' levels were 0.26 eV from measured ones on average, and mostly too deep, and localised holes were up to 0.8 eV too deep; formation energies were 0.5 eV off for Schottky and Frenkel pairs, nearly all in halides, and a like calculation of neutral oxygen vacancies was 0.8 eV off. All those tests but the oxygen vacancies' had VASP's energies for the supercells, and not our DFT code's. The cells weren't relaxed again in our DFT code, which would usually change the energies only slightly."}, "notes": ["N₂ and O₂ are taken as no richer than at 1000 K and 1 bar, and all else is at 0 K.", "Only the nearest neighbours are listed, so longer bonds may be left out.", "The remaining notes are on the crystal's structure and ground state.", "The gap in r²SCAN is typically 20 to 30% too narrow, by our tests."], "caution": "Some of these results are doubtful; see the notes after them.", "values": {"host_band_gap_eV": 1.96, "stable_charges": [0, -1], "further_charges_may_be_stable": true, "transition_levels": [{"charges": "0/-1", "above_valence_band_eV": 0.3, "below_conduction_band_eV": 1.65}], "formation_energy_with_fermi_level_at_valence_band_top_eV": {"0": 2.21, "-1": 2.52}, "formation_energy_with_fermi_level_in_mid_gap_eV": 1.54, "growth_for_these_energies": {"favours_the_defect": "most", "chemical_potentials_from_elements_at_0_K_eV": {"N": -1.03, "O": -2.8}, "in_equilibrium_with": ["the phases into which the crystal would decompose, in its place", "N₂ gas at 1000 K and 1 bar", "elemental Sn", "solid TiO₂ from the Materials Project"]}, "unpaired_electrons": {"0": 1, "-1": 0}}, "structure": {"cell": {"a": 8.535, "c": 5.922}, "sites": [["Ti", "4d", 0, 0.5, 0.25], ["Sn", "8h", 0.148, 0.1633, 0], ["O", "8g", 0.3366, 0.8366, 0.25], ["O", "8h", 0.0979, 0.6191, 0]], "relaxed_in": "r²SCAN", "starting_structure": "a calculated one from the Materials Project"}, "ground_state": {"method": "r²SCAN", "program": "our DFT code", "energy_above_hull_meV_per_atom": 23, "magnetic_order": "none"}, "notes_on_the_results": {"notes": ["Charges from +1 to −1 were calculated, in a supercell of 56 atoms whose images lie 10.4 Å apart. There, at one mean-value k-point, away from Γ, VASP relaxed nine defect structures with PBEsol, and then, with r²SCAN, the best at each charge that the defect held. A relaxation stops, often at its first step in the second functional, once it is predicted to gain under 4 meV more in the first or 8 meV in the second, and that gain is counted. One that runs out of steps may have up to 50 meV left. The size correction (after Kumagai and Oba) uses a static permittivity of 22 to over 200 by axis. Of two sites it is on the one that is lowest at a charge of −1, by 0.36 eV in PBEsol. Its other charges were started only there, and on another site its levels may differ.", "Aligned by the mean electrostatic potential, HSE06's valence-band top lies 0.26 eV below r²SCAN's, and its conduction-band bottom 0.51 eV above r²SCAN's, whose gap is 1.19 eV with the supercell's settings. These values leave out spin–orbit coupling, which hardly changes the ground state's gap. Unless it is said below, a deep level stays put while those edges move, so its depth changes by that edge's shift.", "The formation energies and levels are from single points in our DFT code with r²SCAN, at the same k-point, on the structures that VASP relaxed: the perfect cell's and the defect's at charges of +1, 0 and −1, and also as the trapped hole distorts it. The elements' energies are our DFT code's too, as the chemical potentials are. The structures, the spins, the orbitals that decide which states count and the relaxation that follows a capture are VASP's. So are r²SCAN's own gap and band edges above.", "At the level (0/−1) the hole is localised on and around one Sn (one with 1 N and 2 O neighbours). Its energy is taken from the orbital that it empties, in the distorted cell with that orbital filled, since r²SCAN would spread it out, and moves with the valence-band top from r²SCAN to HSE06. In our tests holes that spread this far over their neighbours came out 0.2 to 0.3 eV too deep in a cell of the usual size. So this acceptor may really be shallow. It isn't known whether the defect can turn positive, since no starting structure put a second hole into the first one's distortion.", "At a charge of −1, it has 2 Ti at 1.93 Å and 1 Sn at 2.19 Å, where O had 2 Ti at 1.98 Å and 1 Sn at 2.20 Å. At a charge of 0 the defect has the localised hole. 25% of its orbital is on one Sn, with 16% on another Sn nearby. The first Sn's 2 bonds to O, of 2.11 Å, shorten by 0.06 Å, and its bond to N, of 2.19 Å, shortens by 0.08 Å.", "These energies put the crystal 23 meV per atom above its competing phases of other formulas, which is within the functional's error, so it is taken as level with them, which narrows the chemical potentials' range or fixes them.", "The following capture's numbers are only for information, and aren't settled, since the carrier is loosely trapped, and in GaN such a one's emission came out 0.8 eV too low. At a charge of 0 the defect can capture an electron from the conduction-band bottom, which frees 1.65 eV. The atoms then move, by 2.9 amu^½ Å in mass-weighted distance, and give 0.52 eV to phonons, so the emission peaks at 1.14 eV. Of that relaxation, 0.24 eV is the correction for the cell's size, mostly for the ions' polarisation beyond it. The motion and its forces are only those within the cell. By the forces that set off that motion, the phonons' mean energy is 57 meV, and so the Huang–Rhys factor is 9.1. That makes the band 0.40 eV wide at half its height in the cold, and 0.45 eV at 300 K. The two states' parabolas cross 0.63 eV up, which is the classical barrier to capture without light. Any error in HSE06's gap passes into these energies.", "Whether the perfect crystal traps a hole as deeply isn't known.", "With the Fermi level at the valence-band top, the formation energy is 4.79 eV at a charge of +1. By these runs that charge is never stable, and in a larger cell the defect may not keep it."]}, "run_times": {"this_property": ["Our DFT code, r²SCAN single point, 6 runs: from 16 s (28 atoms, 24 k-points) to 92 s (56 atoms, 1 k-point, spin-polarised) on 4 vCPUs (Intel Xeon), summing to 4.1 min.", "Our DFT code, HSE06 single point with band energies (28 atoms, 54 k-points, bands at 1 k-point): 4.2 min on 16 vCPUs (AMD EPYC).", "Our DFT code, r²SCAN single point with band energies, 2 runs (28 atoms, 54 k-points): 20 s (bands at 4 k-points) and 40 s (bands at 12 k-points) on 4 vCPUs.", "Our DFT code, r²SCAN DFPT Γ-point phonons, permittivity and Born charges with their ground state (28 atoms, 54 k-points, further k-points of its own for the field's response): 3.7 min on 16 vCPUs (AMD EPYC).", "Our DFT code, r²SCAN DFPT Γ-point phonons with their ground state (28 atoms, 192 k-points): 12 min on 16 vCPUs (Intel Xeon).", "pydefect, finite-size charge corrections, 13 runs: 2 to 3 s each on 4 vCPUs (AMD EPYC), summing to 36 s.", "Its runs, timed or not, include those on the perfect crystal, and any on an element, but not those behind its hull of competing phases."]}}